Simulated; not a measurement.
{"formula": "Li2Dy2ZrS6", "space_group": "C2/m", "property": "band gap", "method": {"name": "HSE06, without phonons or spin–orbit coupling", "program": "our DFT code", "known_error": "In our tests on six semiconductors with 4f electrons in the core, HSE06's gap was narrower than the measured one, mostly an edge of absorption, by 0.35 eV on average and by up to 0.6."}, "notes": ["HSE06's band edges were sought on its k-mesh, at points where the ground state's bands lie at or near their edges, and where its own levels pointed to a narrower gap. So a place that symmetry doesn't fix is usually taken from those bands, and is only rough.", "Real 4f levels can lie within the gap, and absorb light below it.", "Coordinates of k are in the reciprocal axes of the conventional cell.", "The remaining notes are on the crystal's structure and ground state.", "Dy is calculated as trivalent, with its 4f electrons held in the core, so their moment and levels are left out. Its PAW file is pslibrary's, regenerated with an added f projector that was set by agreement with VASP."], "structure": {"cell": {"a": 6.706, "b": 11.537, "c": 6.495, "beta": 108.65}, "sites": [["Li", "4g", 0, 0.1574, 0], ["Dy", "4h", 0, 0.3342, 0.5], ["Zr", "2c", 0, 0, 0.5], ["S", "4i", 0.2373, 0, 0.259], ["S", "8j", 0.232, 0.161, 0.7406]], "relaxed_in": "r²SCAN", "starting_structure": "a calculated one from the Alexandria database"}, "values": {"band_gap_eV": 2.5, "gap_type": "indirect", "valence_top_at": "near k = (0, 0.33, 0)", "conduction_bottom_at": "zone-boundary point k = (0, 1, 0)", "least_direct_gap_eV": 2.97, "least_direct_gap_at": "near k = (0, 0.77, 0)"}, "ground_state": {"method": "r²SCAN", "program": "our DFT code", "energy_above_hull_meV_per_atom": 17, "band_gap_eV": 1.97, "magnetic_order_without_4f_moments": "none"}, "run_times": {"this_property": ["Our DFT code, HSE06 single point with band energies (11 atoms, 36 k-points, bands at 6 k-points): 99 s on 16 vCPUs (Intel Xeon)."]}}